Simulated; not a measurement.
{"formula": "Sc2Te3", "space_group": "P-31c", "property": "phonon spectrum", "method": {"name": "harmonic phonons by finite displacements in r²SCAN+rVV10", "program": "The DFT code for the forces and phonopy 4.13 for the interpolation, with our own scripts for the force constants and sums", "known_error": "In our tests of r²SCAN on insulators without moments, the highest optical frequency at Γ, without any longitudinal shift, was typically 1.3% from the measured one (91 crystals) and the entropy at 298 K 1.2% (62), with nine in ten within about 6 and 4%, but one soft polar mode was 30% too low."}, "notes": ["The force constants are from frozen waves at 4 distinct wavevectors, on a superlattice that is at least 14 Å across.", "The LO–TO splitting is from Born charges and ε∞ found by perturbation theory with r²SCAN.", "The sums over the modes are given whether or not the crystal survives to each temperature, and leave out anharmonicity and thermal expansion.", "An instability between the calculated wavevectors could be missed, as could a weak one to a uniform strain.", "The Debye temperature is that of a Debye spectrum with the same mean frequency, and can lie far from the usual one, which rests on the sound waves.", "The dispersion's lines are in the reciprocal axes of the conventional cell, and run from Γ up to the wave that doubles the primitive cell. A point with * is interpolated, which is least sure for the lowest branches, and can make a real mode imaginary. At ζ = 0 the longitudinal modes have their shift for that direction.", "The values leave out spin–orbit coupling.", "The remaining notes are on the crystal's structure and ground state.", "The ground state's band edges weren't searched for again with spin–orbit coupling, so its gap with that may be too wide. The ground state's two gaps alone don't show whether spin–orbit coupling has inverted the bands.", "With spin–orbit coupling a gap in r²SCAN+rVV10 is usually too narrow, unless the bands are inverted, so it needn't be nearer the real one than the gap without."], "caution": "The crystal's structure or ground state is in some doubt; see the notes after the results.", "structure": {"cell": {"a": 7.139, "c": 13.571}, "sites": [["Sc", "2b", 0, 0, 0], ["Sc", "2c", "1/3", "2/3", 0.25], ["Sc", "4f", "1/3", "2/3", 0.5077], ["Te", "12i", 0.0058, 0.3346, 0.1251]], "relaxed_in": "r²SCAN+rVV10", "starting_structure": "a calculated one from the Open Quantum Materials Database"}, "values": {"has_imaginary_modes": false, "highest_frequency_cm-1": 281, "optical_frequencies_at_gamma_cm-1": [40, 40, 65, 73, 79, 79, 79, 82, 82, 82, 82, 84, 84, 84, 87, 90, 90, 95, 95, 96, 96, 103, 103, 113, 115, 115, 116, 117, 121, 121, 122, 137, 146, 170, 170, 174, 174, 175, 180, 180, 185, 187, 187, 187, 193, 197, 209, 209, 209, 209, 219, 219, 223, 223, 259, 272, 281], "frequencies_at_zone_boundary_cm-1": {"A": [28, 28, 28, 28, 44, 44, 76, 76, 79, 79, 79, 79, 82, 82, 82, 82, 86, 86, 94, 94, 94, 94, 99, 99, 99, 99, 115, 115, 118, 118, 118, 118, 121, 121, 142, 142, 172, 172, 172, 172, 184, 184, 184, 184, 184, 184, 192, 192, 209, 209, 209, 209, 221, 221, 221, 221, 252, 252, 277, 277], "L": [47, 47, 56, 56, 58, 58, 66, 66, 69, 69, 73, 73, 75, 75, 81, 81, 92, 92, 94, 94, 96, 96, 99, 99, 105, 105, 108, 108, 111, 111, 122, 122, 126, 126, 136, 136, 168, 168, 173, 173, 177, 177, 179, 179, 184, 184, 193, 193, 196, 196, 215, 215, 234, 234, 235, 235, 246, 246, 256, 256], "M": [49, 50, 53, 58, 59, 60, 61, 66, 68, 69, 72, 72, 73, 76, 81, 84, 90, 90, 90, 94, 95, 97, 98, 101, 105, 107, 108, 109, 109, 118, 120, 121, 122, 125, 133, 141, 166, 170, 172, 174, 175, 178, 181, 181, 184, 185, 187, 193, 198, 201, 213, 216, 224, 231, 235, 243, 245, 248, 253, 258]}, "dispersion_cm-1": {"(ζ, 0, 0)": {"ζ = 0": [0, 0, 0, 40, 40, 65, 73, 79, 79, 79, 81, 82, 82, 82, 84, 84, 84, 87, 90, 90, 95, 95, 96, 96, 103, 103, 113, 115, 115, 116, 117, 121, 121, 122, 137, 146, 170, 173, 174, 175, 178, 180, 180, 185, 187, 187, 193, 197, 209, 209, 209, 209, 217, 219, 223, 223, 248, 259, 272, 281], "ζ = 1/4*": [29, 33, 47, 49, 52, 54, 66, 67, 73, 74, 76, 77, 81, 83, 84, 85, 88, 91, 93, 94, 94, 96, 98, 99, 99, 103, 108, 108, 113, 115, 116, 121, 123, 128, 136, 141, 171, 174, 175, 177, 177, 180, 181, 185, 186, 188, 191, 193, 195, 197, 206, 211, 220, 228, 237, 238, 248, 256, 256, 269], "ζ = 1/2": [49, 50, 53, 58, 59, 60, 61, 66, 68, 69, 72, 72, 73, 76, 81, 84, 90, 90, 90, 94, 95, 97, 98, 101, 105, 107, 108, 109, 109, 118, 120, 121, 122, 125, 133, 141, 166, 170, 172, 174, 175, 178, 181, 181, 184, 185, 187, 193, 198, 201, 213, 216, 224, 231, 235, 243, 245, 248, 253, 258]}, "(ζ, ζ, 0)": {"ζ = 0": [0, 0, 0, 40, 40, 65, 73, 79, 79, 79, 81, 82, 82, 82, 84, 84, 84, 87, 90, 90, 95, 95, 96, 96, 103, 103, 113, 115, 115, 116, 117, 121, 121, 122, 137, 146, 170, 173, 174, 175, 178, 180, 180, 185, 187, 187, 193, 197, 209, 209, 209, 209, 217, 219, 223, 223, 248, 259, 272, 281], "ζ = 1/3*": [54, 57, 57, 59, 60, 60, 60, 60, 62, 68, 68, 74, 78, 80, 80, 86, 87, 87, 87, 90, 90, 99, 99, 100, 102, 107, 112, 112, 113, 113, 118, 126, 126, 132, 134, 134, 169, 171, 171, 174, 174, 175, 179, 179, 183, 188, 188, 192, 199, 204, 204, 204, 225, 225, 233, 246, 246, 252, 259, 259], "ζ = 1/2": [49, 50, 53, 58, 59, 60, 61, 66, 68, 69, 72, 72, 73, 76, 81, 84, 90, 90, 90, 94, 95, 97, 98, 101, 105, 107, 108, 109, 109, 118, 120, 121, 122, 125, 133, 141, 166, 170, 172, 174, 175, 178, 181, 181, 184, 185, 187, 193, 198, 201, 213, 216, 224, 231, 235, 243, 245, 248, 253, 258]}, "(0, 0, ζ)": {"ζ = 0": [0, 0, 0, 40, 40, 65, 73, 79, 79, 79, 81, 81, 82, 82, 84, 84, 84, 87, 90, 90, 95, 95, 96, 96, 103, 103, 113, 115, 115, 116, 119, 121, 121, 122, 137, 146, 170, 170, 174, 174, 180, 180, 183, 185, 187, 187, 187, 197, 209, 209, 209, 209, 219, 219, 223, 223, 247, 259, 272, 281], "ζ = 1/4*": [15, 15, 23, 37, 37, 59, 74, 78, 79, 79, 80, 80, 82, 82, 83, 83, 85, 87, 92, 92, 95, 95, 97, 97, 102, 102, 113, 116, 116, 116, 120, 120, 120, 122, 138, 145, 171, 171, 173, 173, 182, 182, 183, 184, 186, 186, 189, 195, 209, 209, 209, 209, 220, 220, 222, 222, 248, 257, 274, 280], "ζ = 1/2": [28, 28, 28, 28, 44, 44, 76, 76, 79, 79, 79, 79, 82, 82, 82, 82, 86, 86, 94, 94, 94, 94, 99, 99, 99, 99, 115, 115, 118, 118, 118, 118, 121, 121, 142, 142, 172, 172, 172, 172, 184, 184, 184, 184, 184, 184, 192, 192, 209, 209, 209, 209, 221, 221, 221, 221, 252, 252, 277, 277]}}, "density_of_states": {"bin_width_cm-1": 20, "percent_of_modes": [0, 2, 7, 13, 17, 13, 8, 0, 11, 12, 4, 5, 6, 1, 0]}, "mean_frequency_cm-1": 136, "mean_frequency_by_element_cm-1": {"Sc": 186, "Te": 102}, "debye_temperature_of_the_mean_frequency_K": 260, "widest_gap_cm-1": 20, "branch_groups": [{"branches": 36, "range_cm-1": [0, 146], "kinetic_energy_percent": {"Te": 89, "Sc": 11}}, {"branches": 24, "range_cm-1": [166, 281], "kinetic_energy_percent": {"Sc": 84, "Te": 16}}], "zero_point_energy_meV_per_atom": 25.2, "vibrational_free_energy_meV_per_atom": {"50 K": 24, "100 K": 19, "200 K": -5, "298 K": -40, "600 K": -192, "1000 K": -453}, "vibrational_entropy_J_per_K_mol_atoms": {"50 K": 5.5, "100 K": 15.3, "200 K": 29.7, "298 K": 39.1, "600 K": 56.1, "1000 K": 68.8}, "isochoric_heat_capacity_J_per_K_mol_atoms": {"50 K": 10.0, "100 K": 18.1, "200 K": 22.8, "298 K": 23.9, "600 K": 24.7, "1000 K": 24.8}, "isochoric_specific_heat_at_298_K_J_per_g_K": 0.253, "mean_on_site_force_constant_N_per_m": {"Sc": 100, "Te": 91}, "rms_displacement_along_one_axis_at_298_K_Å": {"Sc": 0.1, "Te": 0.098}, "rms_displacement_along_one_axis_at_0_K_Å": {"Sc": 0.049, "Te": 0.039}, "rms_displacement_by_axis_at_298_K_Å": {"Sc": {"c": 0.098, "perpendicular to c": 0.101}, "Te": {"c": 0.099, "perpendicular to c": 0.097}}}, "ground_state": {"method": "r²SCAN+rVV10", "program": "dft", "energy_above_hull_meV_per_atom": 0, "magnetic_order": "none"}, "notes_on_the_results": {"notes": ["The optical frequencies at Γ are without the shift of the longitudinal modes, which takes none above the highest.", "The zone's boundary is listed only where a wave doubles the cell. The softest mode there has 82% of its kinetic energy on Te and 18% on Sc, and moves the atoms mostly perpendicular to c.", "The remaining notes are on the crystal's structure and ground state.", "In r²SCAN+rVV10, a gap as narrow as this crystal's is often half the real one, or less."]}, "run_times": {"this_property": ["r²SCAN+rVV10 single point, 51 runs: from 32 s (20 atoms, 144 k-points) to 5.6 min (40 atoms, 72 k-points) on 16 vCPUs, summing to 2.2 h.", "r²SCAN DFPT permittivity and Born charges with their ground state (20 atoms, 75 k-points, further k-points of its own for the field's response): 2.5 min on 16 vCPUs (Intel Xeon).", "phonopy, phonon spectrum and thermal properties from given force constants (20 atoms): 8 s on 4 vCPUs (Intel Xeon).", "phonopy, phonon density of states from given force constants (20 atoms): 3 s on 4 vCPUs (Intel Xeon).", "phonopy, phonon dispersion from given force constants (20 atoms): 2 s on 4 vCPUs (Intel Xeon).", "Together these used 36 vCPU-hours."]}}